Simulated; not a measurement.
{"step": "Ru(dmbd)(CO)3* → Ru(CO)3* + dmbd*", "covered_by": "NH*, 10 in the cell, or 5.9 a nm²", "abbreviations": {"dmbd": "2,3-dimethylbutadiene, C6H10"}, "face": "Ru(10-15)", "about": "Part of a network of reactions for the thermal atomic layer deposition of Ru on itself. The slab was cut from the crystal at rev-vdW-DF2's lattice (a = 2.711, c = 4.276 Å), and is 7.2 Å thick, with its lowest 50% of atoms held. It has narrow (0001) terraces, between steps of both close-packed sorts. In rev-vdW-DF2's tests of this slab with Cl, CO and an adatom, a finer k-mesh than the energies' moved an energy of adsorption by up to 0.01 eV (0.6%), a wider cell (where the site was the same) by 0.01 eV (0.6%), and more held layers by 0.13 eV (7.0%), where the percentages are of those energies' mean size.", "method": "Plane-wave PAW DFT in our DFT code. rev-vdW-DF2 made the structures and vibrations, from starts that learned potentials proposed, and r²SCAN+rVV10, optB88-vdW and RPBE are single points on those structures. optB88-vdW is close kin to rev-vdW-DF2, so their agreement shows little. RPBE has no dispersion, so it binds large fragments too weakly, to the slab and to each other. A star marks what is adsorbed. Energies are electronic, with no zero-point energy unless they say so. PET-MAD ran with D3 dispersion. The slab is Ru100, with its lowest 50 atoms held, in a cell of 1.69 nm² by 27.5 Å, with a dipole correction. Its k-mesh is 2×2 shifted for structures and 2×2 shifted for energies, which are extrapolated from a Gaussian smearing of 0.2 eV. Each energy had a search for lower electronic states. rev-vdW-DF2's also tested for a magnet, and the other methods have spin only where it found one. In a bond or a structure the slab's atoms are marked (s) and the layer's (l), and z is from the slab's highest atom under the layer alone. Atoms count as bonded within 1.22 times the sum of their covalent radii plus 0.1 Å, and hollows of different stacking aren't told apart. Wavenumbers are with the slab held still, so by the reduced mass the stretch of a bond to one of its atoms is too low, by up to about half where that atom is much the lighter. The layer is held still too, so the stretch of a heavy atom's bond to one of its light atoms can be several times too low. The layer's copies are spectators, and whatever the equation names is added to them. Every structure has that same count, which stay whole on the slab but are arranged anew, and its energy is taken against the layer alone, as its own search arranged it, which needn't be the lowest way. What is added can squeeze the spectators into the rest of a small cell, which can cost more than on a wide face at this coverage. Only a metal atom that is added, bare or in a complex, may bond to spectators, and not if one of its ligands is their like. Any other bond to one counts as another species, and so as another step. Whether such a layer would form, or last at a process's temperature, isn't tested here. Each reactant and product is at its lowest found, in a cell of its own with the whole layer. But Ru(dmbd)(CO)3* was sought by landing the free molecule, so a lower form may lie behind a barrier. A path may pass through such a form, and the values still count from the given one.", "the_layer_alone_in_rev-vdW-DF2": {"copies_by_their_bonds": {"N to 3 Ru": 8, "N to 4 Ru": 2}}, "search": "The learned potential PET-MAD began 64 scans, and refined the lowest. A further search put DFT's top on the clean face among the spectators. Another search began from a low pose of Ru(dmbd)(CO)3* that DFT had relaxed. DFT tried only the lowest few paths, and a lower one may exist. Moves between sites, of the spectators too, are taken to be faster than the step.", "known_errors": ["Against 15 barriers of small molecules on Ru, Rh, Ir and NiAl, derived from measurements (three are those of functionals that match molecular beams, one of them RPBE), the mean absolute error was 0.41 eV (46% of the mean size) in rev-vdW-DF2, 0.50 (55%) in r²SCAN+rVV10, 0.35 (39%) in optB88-vdW and 0.16 (18%) in RPBE. On average rev-vdW-DF2 put the 7 from the gas 0.56 eV (77%) too low, the 5 splittings on the surface 0.29 eV (31%) too low and the 3 recombinations 0.28 eV (22%) too high. In rev-vdW-DF2, 29 differences between them of over 0.2 eV (0.87 on average) were 58% off, and 86% had the right sign. So rev-vdW-DF2 missed our pass mark (0.2 eV and 25%, with differences under 50% off and 85% right in sign). RPBE met it. Trends between faces are barely tested. No measured case had a halogen, a precursor or a large ligand, or was on Mo or a silicide.", "In all 26 whole reactions that were checked against tabulated enthalpies (of metal halides, carbonyls and RuO₄), all four methods put the way from the gaseous precursor to the film too far uphill, by a mean 1.6 to 1.9 eV a molecule (47% to 57% of the mean size). Their spread doesn't show this error, and how it's shared among the steps is unknown.", "That check is of clean faces. Among spectators only two values were checked, water's binding among O on Ru and CO's barrier to burning among O on Rh (with 0.44 of a layer, against the measured 0.5), and the mean absolute error was 0.18 eV (20% of the mean size) in rev-vdW-DF2, 0.33 (37%) in r²SCAN+rVV10, 0.18 (21%) in optB88-vdW and 0.27 (30%) in RPBE. These are too few for a pass.", "A lower arrangement may exist. A fragment that is no step's reactant has seldom had such a start.", "Of 161 random states and tops on covered faces, a search twice as long from another seed found one lower by over 0.1 eV for 29 (18%), by 1.12 eV at most, and only a higher one for 25. It found one for 1 of the 2 that had none.", "In 14 random cases with no spin in the narrower cells, VASP's r²SCAN+rVV10 gave the saddles' heights over their two ends within 0.008 eV of this program's on average (1.0% of their mean size), and 0.04 eV at worst."], "outcome": "The top is a saddle that was converged on DFT's forces, with a negative curvature along its mode. DFT relaxations from its two sides gave the structures before and after it. Those could stop at 0.05 eV/Å, so either may be a shelf and no true minimum.", "top_above_the_reactants_eV": {"covered": {"r²SCAN+rVV10": 1.03, "optB88-vdW": 0.86, "RPBE": 0.58}, "clean": {"rev-vdW-DF2": 0.56, "r²SCAN+rVV10": 0.55, "optB88-vdW": 0.58, "RPBE": 0.59}}, "top_above_the_free_molecule_eV": {"covered": {"r²SCAN+rVV10": -2.73, "optB88-vdW": -2.31, "RPBE": 0.22, "signs": "differ, but only by RPBE's"}, "clean": {"rev-vdW-DF2": -4.29, "r²SCAN+rVV10": -5.05, "optB88-vdW": -4.09, "RPBE": -1.3}}, "rise_of_the_top_from_the_clean_face_eV": {"r²SCAN+rVV10": 2.32, "optB88-vdW": 1.77, "RPBE": 1.52, "signs": "agree"}, "entrance": "PET-MAD pressed the molecule through the layer onto the slab and lifted it off in several ways, and DFT relaxed only the highest point of the lowest one or two, with the height of its centre held and springs that keep its bonds from stretching far, which can raise it. A point whose layer then moved by over 0.8 Å is passed over, so the easiest way in may be lower. It lay 4.5 Å from the slab, and at -0.19 eV against the free molecule in rev-vdW-DF2. So no clear barrier over the gas was seen, but the potential may hide one further in.", "rates": {"about": "By transition-state theory, at kT/h over the highest in free energy of the top and the two sides, with no tunnelling, diffusion or count of equivalent paths. Where two fragments meet, a constant is per site, and is to be multiplied by both coverages. The adsorbate's atoms vibrate harmonically on a rigid slab, with imaginary modes and those under 50 cm⁻¹ raised to that, which understates the entropy of what is loosely bound. They leave out the layer's own vibrations and the entropy of its arrangements. The products apart have no energy here, so no rise to them is counted.", "°C": [200, 300, 400], "forward": {"rev-vdW-DF2_zero_point_change_to_the_top_eV": -0.08, "rev-vdW-DF2_prefactor_over_the_top_at_300_°C_per_s": "1.7e+13", "log10_rate_constant_per_s": {"rev-vdW-DF2": [4.1, 5.8, 6.9], "r²SCAN+rVV10": [3.1, 4.9, 6.2], "optB88-vdW": [4.8, 6.4, 7.5], "RPBE": [7.9, 8.9, 9.6], "range": [4.8, 4.0, 3.4], "range_without_RPBE": [1.7, 1.5, 1.3]}}, "from_the_gas": {"about": "Of an ideal gas that is trapped at every collision, and then either leaves or takes this step, on 15 sites a nm². It assumes a free way to where the path begins, which may be a ready hole in the layer, so the real chance may be orders of magnitude lower.", "collisions_per_site_and_s_at_10_Pa": [4900.0, 4500.0, 4100.0], "log10_chance_per_collision_if_the_way_in_is_free": {"rev-vdW-DF2": [0.0, 0.0, 0.0], "r²SCAN+rVV10": [0.0, 0.0, 0.0], "optB88-vdW": [0.0, 0.0, 0.0], "RPBE": [-9.3, -8.9, -8.6], "range": [9.3, 8.9, 8.6], "range_without_RPBE": [0.0, 0.0, 0.0]}}}, "in_rev-vdW-DF2": {"apart": {"Ru(dmbd)(CO)3*": "Ru to 5 Ru; C to 1 Ru (×4); C to 3 Ru; O to 1 Ru"}, "along_the_path": {"before": {"eV_against_the_top_on_the_structures_mesh": -0.77, "parting_Ru1–C11_Å": 2.21, "bonded": "Ru to 5 Ru; C to 1 Ru (×4); C to 2 Ru; O to 1 Ru"}, "top": {"eV_against_the_top_on_the_structures_mesh": 0.0, "parting_Ru1–C11_Å": 3.4, "bonded": "Ru to 5 Ru; C to 2 Ru (×2); C to 1 Ru (×2); O to 1 Ru"}, "after": {"eV_against_the_top_on_the_structures_mesh": -0.01, "parting_Ru1–C11_Å": 3.91, "bonded": "Ru to 5 Ru; C to 2 Ru (×2); H to 1 Ru; C to 1 Ru (×2); O to 1 Ru"}}, "at_the_top": {"bonds_to_the_slab_Å": {"Ru1–Ru(s)": [2.6, 2.69, 2.71, 2.79, 3.01], "C2–Ru(s)": [2.19, 2.39], "C5–Ru(s)": [2.31], "C18–Ru(s)": [2.04], "C22–Ru(s)": [2.13, 2.32], "O23–Ru(s)": [2.23]}, "own_bonds_Å": {"C2–C5": 1.44, "C5–C6": 1.52, "C5–C10": 1.47, "C10–C11": 1.35, "C10–C14": 1.51, "Ru1–C18": 2.06, "C18–O19": 1.19, "Ru1–C20": 1.88, "C20–O21": 1.16, "Ru1–C22": 1.98, "C22–O23": 1.24}, "bader_charge_e": -1.14, "bader_charges_e": {"Ru1": 0.42, "C2": -0.24, "C5": -0.08, "C6": 0.01, "C10": 0.0, "C11": -0.06, "C14": 0.02, "C18": 0.7, "O19": -1.13, "C20": 0.88, "O21": -1.14, "C22": 0.45, "O23": -1.1}, "work_function_eV": {"the_layer_alone": 3.76, "with_it": 4.05}, "wavenumbers_cm-1": "28i 52 60 91 102 105 120 127 139 148 153 163 193 232 243 271 272 286 322 341 361 369 381 389 414 424 441 452 486 489 499 523 545 660 679 724 855 881 931 953 992 998 1002 1013 1155 1229 1292 1338 1346 1381 1390 1406 1423 1437 1454 1455 1572 1720 1914 2728 2852 2897 2922 2972 3009 3019 3061 3094 3143", "to_the_nearest_spectators_Å": ["H3–N(l) 2.32", "C18–N(l) 2.69", "O21–H(l) 2.70"]}}, "doubts": ["Some of these results are doubtful; see the notes after them."], "notes_on_the_results": {"doubts": ["In rev-vdW-DF2 3 of 8 starts of Ru(dmbd)(CO)3* didn't stay as they were. The lowest of those became Ru(dmbd)(CO)2* + CO*, 0.38 eV above the given state, which may be short-lived.", "On PET-MAD 18 of 112 starts of Ru(dmbd)(CO)3* on the clean face broke up, so it may split as it lands. Its state is only the lowest that stayed whole."]}, "run_times": ["a search for a fragment's layers with the learned potential PET-MAD (170 atoms): 4,888 s on 16 vCPUs (AMD EPYC).", "anneals by molecular dynamics, and relaxations with a learned potential, and not DFT (120 atoms): 128 s on one shared H100.", "relaxations with a learned potential, and not DFT (120 atoms): 1 s on one shared H100.", "rev-vdW-DF2 relaxation of a slab in our DFT code, 5 runs (120 atoms): 234 to 1,187 s each on 16 vCPUs (AMD EPYC, Intel Xeon).", "rev-vdW-DF2 single point on a slab in our DFT code, with a search for lower electronic states, 4 runs (120 to 143 atoms): 82 to 1,210 s each on 16 vCPUs (AMD EPYC, Intel Xeon).", "a search for a fragment's poses with the learned potential PET-MAD (123 atoms): 3,363 s on 16 vCPUs (Intel Xeon).", "a search for a step's saddles with the learned potential PET-MAD, 4 runs (123 to 143 atoms): 1,850 to 5,938 s each on 16 vCPUs (AMD EPYC, Intel Xeon).", "a search for a fragment's poses among spectators with the learned potential PET-MAD (143 atoms): 1,354 s on 16 vCPUs (AMD EPYC).", "rev-vdW-DF2 search for a saddle and its ends in our DFT code, with the learned potential PET-MAD choosing the steps, 2 runs (143 atoms): 5,499 to 8,545 s each on 16 vCPUs (AMD EPYC).", "r²SCAN+rVV10 single point on a slab in our DFT code, with a search for lower electronic states, 2 runs (120 to 143 atoms): 334 to 514 s each on 16 vCPUs (AMD EPYC, Intel Xeon).", "optB88-vdW single point on a slab in our DFT code, with a search for lower electronic states, 2 runs (120 to 143 atoms): 61 to 246 s each on 16 vCPUs (AMD EPYC, Intel Xeon).", "RPBE single point on a slab in our DFT code, with a search for lower electronic states, 2 runs (120 to 143 atoms): 97 to 142 s each on 16 vCPUs (AMD EPYC, Intel Xeon).", "rev-vdW-DF2 relaxation of a held top in our DFT code, with the learned potential PET-MAD choosing the steps (143 atoms): 1,041 s on 16 vCPUs (Intel Xeon).", "rev-vdW-DF2 force constants of an adsorbate by finite differences in our DFT code, 4 runs (143 atoms): 1,580 to 5,873 s each on 16 vCPUs (AMD EPYC, Intel Xeon)."]}